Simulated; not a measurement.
{"formula": "ZrNiRhPt", "space_group": "Pmmm", "property": "plasma frequency and Fermi velocity", "method": {"name": "r²SCAN", "program": "The DFT code and BoltzTraP2 26.3.1", "known_error": "In our tests on 28 metals, its plasma frequencies missed the measured ones by 13% in the median and were mostly too high, most of all in the magnets Fe and FeSn, at 1.7 and 2.6 times the measured."}, "notes": ["BoltzTraP2 interpolated the bands from 546 irreducible k-points. The sums over the Fermi surface are at 300 K, without spin–orbit coupling. The plasma frequency is Drude's, unscreened. All electrons are taken to have one mean free path λ, which isn't calculated. Correlations that make electrons heavier are left out.", "These are the figures of the magnetic order that is given, and can change much with that order.", "The remaining notes are on the crystal's structure and ground state.", "r²SCAN can give a metal moments that are too large, or that the real one lacks, and can choose the wrong order."], "structure": {"cell": {"a": 3.818, "b": 3.862, "c": 4.025}, "sites": [["Zr", "1a", 0, 0, 0], ["Ni", "1g", 0, 0.5, 0.5], ["Rh", "1f", 0.5, 0.5, 0], ["Pt", "1d", 0.5, 0, 0.5]], "relaxed_in": "r²SCAN", "starting_structure": "a calculated one from the Alexandria database"}, "values": {"plasma_frequency_eV": 4.29, "rms_fermi_velocity_1e5_m_per_s": 4.75, "resistivity_times_mean_free_path_1e-16_ohm_m2": 14.6, "lowest_plasma_frequency_eV": 3.84, "highest_plasma_frequency_eV": 4.57, "resistivity_times_mean_free_path_along_best_axis_1e-16_ohm_m2": 12.8, "resistivity_times_mean_free_path_along_worst_axis_1e-16_ohm_m2": 18.0, "spin_polarisation_of_current_percent": -15}, "ground_state": {"method": "r²SCAN", "program": "dft", "energy_above_hull_meV_per_atom": 0, "magnetic_order": "ferromagnetic"}, "notes_on_the_results": {"notes": ["The plasma frequency is 4.57 eV along c, 4.41 along b and 3.84 along a, with a root mean square of 4.29.", "The resistivity times λ is 12.8 × 10⁻¹⁶ Ω m² along c, 13.9 along b and 18.0 along a, with a harmonic mean of 14.6.", "The mean plasma frequency is 2.80 eV for the majority spin and 3.25 eV for the minority spin, which add in squares. In these sums the two spins have 0.08 and 0.38 states per eV and atom, with root-mean-square velocities of 7.53 and 3.95 × 10⁵ m/s. With one relaxation time, the current's spin polarisation is 15%, in favour of the minority spin."]}, "run_times": {"this_property": ["r²SCAN single point with band energies, 3 runs (4 atoms, 3,456 k-points, spin-polarised): from 18 s (bands at 219 k-points) to 22 s (bands at 320 k-points) on 16 vCPUs (AMD EPYC), summing to 59 s.", "BoltzTraP2, band interpolation and Boltzmann transport, 2 runs (4 atoms, 9 bands): 22 s (219 irreducible k-points) and 24 s (546 irreducible k-points) on 4 vCPUs (AMD EPYC).", "Together these used 19 vCPU-minutes."]}}